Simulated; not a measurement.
{"what": "The passage of one Li atom through monolayer 1T-ZrS₂ with no defect.", "series": ["Metals through monolayer 1T-ZrS₂ with no defect (the metal changes)", "Li through openings in monolayer 1T-ZrS₂ (the opening changes)", "Li through sheets with no defect (the sheet changes)"], "method": "Plane-wave PAW DFT in our DFT code, with a smooth cutoff about 330 eV, Gaussian smearing of 0.01 eV, a dipole correction and a search for lower electronic states at each minimum and top. Structures, and every value that names no other method, are from r²SCAN+rVV10 on Γ alone, at its own lattice constant. The values of HSE06+rVV10, rev-vdW-DF2, RPBE are single points at those structures, and not their own minima or saddles. HSE06's rVV10 has our DFT code's own fitted damping. RPBE has no dispersion. Each value under energies includes the change that r²SCAN+rVV10 gave on a Γ-centred 3×3 k-mesh. The periodic cell is neutral, with one guest, and the sheet free-standing, with no substrate, metal film or field. Energies are static, with no zero-point or thermal terms, and with collinear spin and no spin–orbit coupling.", "search": "The learned potential PET-MAD-S 1.6 proposed the structures: it dropped the atom on up to ten spots of each face (or of one, where they're alike) and put it at 16 random places in the sheet, all within 2.4 Å of the cell's middle, and relaxed 14 ways through, of which 1 had its minima relaxed in DFT. The minima and tops given here were then relaxed in r²SCAN+rVV10, with every atom free and the cell fixed, the tops by a climbing elastic band. The atom was also dropped on any of the usual sites that those lacked in r²SCAN+rVV10 itself. The path is the lowest over all those hops, which may be joined through copies by symmetry. Hops that looked far lower than the highest weren't climbed. No path was tried on which the atom stays behind in place of one of the sheet's, so a lower route may exist. The landings and the path were chosen on the coarser k-mesh. In choosing the deepest minimum, one more within 0.15 eV of the lowest was also compared on the finer one.", "lab_check": "The barriers are unchecked, as we found no measured one for a metal's passage through a known opening. Against related measurements, mostly on supported sheets or bulk crystals, r²SCAN+rVV10 missed two of our marks. Taking a top under the free atom's energy plus 0.3 eV as passable, it gave 4 of 5 reported outcomes (3 of them inferred with DFT's help), but not the only one that was blocked, Au at bilayer silica. For K on graphene it gave a binding 46% (0.46 eV) stronger, and a height just over 7% lower, than those on graphite, against marks of 25% and 7%. It met our marks on 6 bond lengths in graphene's holes (1.2% off on average; 4 are EXAFS fits of N-doped carbon powders) and on adatoms' sites and magnetism (5 of 6 right, but not Co's site).", "known_errors": "The search can miss a lower path or minimum. A second one, with other random starts and twice the effort, moved 5 of 58 random cases' barriers by over 0.1 eV: one down by 0.4 eV (53%), and four up by 8 to 14%. Another learned potential led DFT to a barrier over 0.1 eV lower in 2 of 27 (by 4 to 5%), and to such a deeper minimum in 1 of 28 (by 7% of its binding). Cells about twice as large moved 10 barriers by 0.05 eV on average (1.5% of their mean, but 45% of the smallest), and their binding energies by up to 7%, though the cases that depend most on the k-mesh weren't among them. In 4 cases VASP, on the same structures, differed by up to 0.02 eV in the barrier (at most 8%) and up to 0.13 eV in the binding energy (29% of that one).", "definitions": "A minimum counts if the guest has pulled none of the sheet's atoms from its place, or else only where no other was found. A landing is the lowest such one that an atom dropped from that side relaxed into, which can lie within the sheet, or at which the proposed paths stopped at over 1.9 Å from the middle on that side, if the way from there has the same top. A barrier is the path's top over that landing, so it leaves out the energy to get away again afterwards. The binding energy is the free atom's and the empty sheet's, less that of the deepest minimum that counts, which needn't lie on the path. A height is over the sheet's middle plane, as that lies about the atom. The solid metal is bcc Li.", "doubts": ["Some of these results are doubtful; see the notes after them."], "empty_sheet": {"cell": "Zr16S32", "unstrained_lattice_constant_A": 3.678, "faces_are_alike": true, "widest_straight_channel_radius_to_the_nuclei_A": 1.21, "cell_moment_muB": {"r²SCAN+rVV10": 0.0, "HSE06+rVV10": 0.0, "rev-vdW-DF2": 0.0, "RPBE": 0.0}, "highest_filled_and_lowest_empty_level_from_the_upper_vacuum_eV": {"r²SCAN+rVV10": [-6.78, -5.27], "HSE06+rVV10": [-7.12, -5.12]}}, "free_atom_moment_muB": {"r²SCAN+rVV10": 1.0, "HSE06+rVV10": 1.0, "rev-vdW-DF2": 1.0, "RPBE": 1.0}, "energies": {"barrier_from_above_eV": {"r²SCAN+rVV10": 3.7, "HSE06+rVV10": 3.63, "rev-vdW-DF2": 3.38, "RPBE": 3.28}, "binding_energy_eV": {"r²SCAN+rVV10": 3.06, "HSE06+rVV10": 2.95, "rev-vdW-DF2": 3.03, "RPBE": 2.83}, "top_over_the_free_atom_eV": {"r²SCAN+rVV10": 0.63, "HSE06+rVV10": 0.68, "rev-vdW-DF2": 0.35, "RPBE": 0.46}, "deepest_minimum_over_the_solid_metal_eV": {"r²SCAN+rVV10": -1.44}, "top_over_the_solid_metal_eV": {"r²SCAN+rVV10": 2.25}}, "agreement": {"barrier_from_above": "The 4 functionals span 0.42 eV (11% of r²SCAN+rVV10's value), and agree on the sign.", "binding_energy": "The 4 functionals span 0.23 eV (8% of r²SCAN+rVV10's value), and agree on the sign.", "top_over_the_free_atom": "The 4 functionals span 0.33 eV (52% of r²SCAN+rVV10's value), and agree on the sign."}, "rates": {"about": "log₁₀ of the passages a second of an atom at the upper landing, by Arrhenius's law with an assumed, and not calculated, attempt frequency of 10¹³ per second. It leaves out getting away on the far side, and the atom's leaving by easier ways.", "at_100_C": {"r²SCAN+rVV10": -37.0, "HSE06+rVV10": -36.0, "rev-vdW-DF2": -32.7, "RPBE": -31.3, "spread_in_decades": 5.7}, "at_400_C": {"r²SCAN+rVV10": -14.7, "HSE06+rVV10": -14.2, "rev-vdW-DF2": -12.3, "RPBE": -11.6, "spread_in_decades": 3.1}}, "landing_from_above": {"height_A": 2.67, "nearest_neighbours_A": {"S": [2.39, 2.4, 2.4]}, "guest_hirshfeld_moment_muB": 0.0, "guest_bader_charge_e": 0.91, "largest_move_of_a_sheet_atom_A": 0.13, "cell_moment_muB": {"r²SCAN+rVV10": 1.0, "HSE06+rVV10": 1.0, "rev-vdW-DF2": 1.0, "RPBE": 1.0}, "about_the_moments": "On the finer k-mesh r²SCAN+rVV10 gives the cell 0.33 μB, so these moments, and the splitting of any levels, come partly from the coarser one.", "highest_filled_and_lowest_empty_level_from_the_upper_vacuum_eV": {"r²SCAN+rVV10": [-4.92, -4.84], "HSE06+rVV10": [-4.94, -4.69]}}, "top_of_the_path": {"height_A": -0.01, "nearest_neighbours_A": {"S": [2.17, 2.3, 2.3], "Zr": [2.41, 2.65, 2.65]}, "guest_hirshfeld_moment_muB": 0.0, "guest_bader_charge_e": 0.84, "sheet_bonds_opened": ["S–Zr from 2.57 to 4.34 Å"], "largest_move_of_a_sheet_atom_A": 1.03, "cell_moment_muB": {"r²SCAN+rVV10": 1.0, "HSE06+rVV10": 1.0, "rev-vdW-DF2": 1.0, "RPBE": 1.0}, "about_the_moments": "On the finer k-mesh r²SCAN+rVV10 gives the cell 0.77 μB, so these moments, and the splitting of any levels, come partly from the coarser one.", "highest_filled_and_lowest_empty_level_from_the_upper_vacuum_eV": {"r²SCAN+rVV10": [-5.38, -5.23], "HSE06+rVV10": [-5.42, -5.08]}, "energy_of_bending_the_sheet_alone_eV": 2.2}, "path": {"about": "From above to below, in r²SCAN+rVV10, without the finer mesh. Energies count from the landing from above, and the images' include the smearing's entropy.", "steps": [{"minimum_eV": 0.0, "height_A": 2.67, "nearest_neighbours_A": {"S": [2.39, 2.4, 2.4]}}, {"hop": "not climbed, as it looked far lower than the highest"}, {"minimum_eV": 0.09, "height_A": 2.94, "nearest_neighbours_A": {"S": [2.44, 2.44, 2.45], "Zr": [3.08]}}, {"hop": "climbed", "top_eV": 3.41, "images_height_A": [2.94, 2.78, 2.02, 1.04, -0.01, -0.86, -1.61, -2.39, -2.67], "images_eV": [0.09, 0.46, 1.43, 2.6, 3.41, 2.73, 1.47, 0.24, 0.0], "images_cell_moment_muB": [1.0, 1.0, 1.0, 1.0, 1.0, 1.0, 1.0, 1.0, 1.0]}, {"minimum_eV": 0.0, "height_A": -2.67, "nearest_neighbours_A": {"S": [2.39, 2.4, 2.4]}}]}, "structures": {"about": "Cartesian positions in Å, from r²SCAN+rVV10, of the guest and of 24 of the sheet's atoms about its way.", "cell": [[14.714, 0.0, 0.0], [-7.357, 12.742, 0.0], [0.0, 0.0, 17.0]], "empty": ["Zr -0.92 1.59 0.00", "S 0.92 0.53 1.44", "S -0.92 -0.53 -1.44", "S -0.92 3.72 1.44", "S -2.76 2.65 -1.44", "Zr 2.76 -4.78 0.00", "Zr 0.92 -1.59 0.00", "S 2.76 -2.65 1.44", "S 0.92 -3.72 -1.44", "Zr 2.76 1.59 0.00", "S 4.60 0.53 1.44", "S 2.76 -0.53 -1.44", "Zr 0.92 4.78 0.00", "S 2.76 3.72 1.44", "S 0.92 2.65 -1.44", "Zr 4.60 -1.59 0.00", "S 4.60 2.65 -1.44", "Zr -4.60 1.59 0.00", "S -2.76 0.53 1.44", "S -4.60 -0.53 -1.44", "Zr -0.92 -4.78 0.00", "Zr -2.76 -1.59 0.00", "S -0.92 -2.65 1.44", "S -2.76 -3.72 -1.44"], "landing_from_above": ["Li -0.92 -0.53 2.60", "Zr -0.92 1.63 -0.12", "S 0.89 0.51 1.42", "S -0.92 -0.52 -1.51", "S -0.92 3.68 1.41", "S -2.79 2.66 -1.46", "Zr 2.77 -4.78 0.00", "Zr 0.95 -1.61 -0.12", "S 2.73 -2.64 1.41", "S 0.91 -3.75 -1.46", "Zr 2.79 1.61 0.01", "S 4.58 0.52 1.47", "S 2.78 -0.50 -1.48", "Zr 0.92 4.79 0.01", "S 2.74 3.70 1.49", "S 0.95 2.66 -1.46", "Zr 4.61 -1.60 0.00", "S 4.62 2.67 -1.39", "Zr -4.63 1.61 0.01", "S -2.73 0.51 1.42", "S -4.62 -0.50 -1.48", "Zr -0.92 -4.82 0.01", "Zr -2.79 -1.61 -0.13", "S -0.92 -2.61 1.43", "S -2.74 -3.75 -1.46"], "top_of_the_path": ["Li 0.92 0.01 0.15", "Zr -0.96 1.83 0.56", "S 0.92 1.05 2.05", "S -0.82 -0.36 -1.31", "S -0.97 4.01 1.68", "S -2.65 2.62 -1.26", "Zr 2.84 -4.95 -0.20", "Zr 0.92 -2.19 -0.84", "S 2.52 -2.73 1.04", "S 0.92 -4.22 -2.01", "Zr 2.80 1.83 0.56", "S 4.65 0.41 1.55", "S 2.66 -0.36 -1.31", "Zr 0.92 4.90 0.07", "S 2.81 4.01 1.68", "S 0.92 2.57 -1.04", "Zr 4.54 -1.59 -0.07", "S 4.49 2.62 -1.25", "Zr -4.59 1.58 0.08", "S -2.81 0.41 1.55", "S -4.57 -0.50 -1.44", "Zr -1.00 -4.95 -0.19", "Zr -2.71 -1.59 -0.07", "S -0.68 -2.73 1.04", "S -2.79 -3.70 -1.57"]}, "notes_on_the_results": {"doubts": ["The finer k-mesh moved r²SCAN+rVV10's barrier from 3.42 to 3.70 eV, so it probably depends on the cell's size too. On that mesh the guest leaves a band partly filled, which at this coverage costs an energy that a lone atom wouldn't pay."]}, "run_times": ["relaxation with r²SCAN+rVV10 in our DFT code (3 atoms): 7 s on 8 vCPUs (AMD EPYC).", "starting structures, relaxed by the learned potential PET-MAD-S 1.6 (48 atoms): 31 s on 4 vCPUs (AMD EPYC).", "r²SCAN+rVV10 relaxations in our DFT code, with searches for lower electronic states, 6 runs (48 to 49 atoms): 28 to 139 s each on 16 vCPUs (AMD EPYC).", "a search for resting places and paths, by the learned potential PET-MAD-S 1.6 (49 atoms): 422 s on 8 vCPUs (AMD EPYC).", "r²SCAN+rVV10 climbing elastic band in our DFT code, with a search for lower electronic states at its top (49 atoms): 602 s on 16 vCPUs (AMD EPYC).", "single points in our DFT code, with searches for lower electronic states, by r²SCAN+rVV10, rev-vdW-DF2, RPBE, 5 runs (1 to 49 atoms): 42 to 420 s each on 16 vCPUs (AMD EPYC, AMD EPYC 9755).", "HSE06+rVV10 single point in our DFT code, started from r²SCAN+rVV10's, with searches for lower electronic states, 4 runs (1 to 49 atoms): 14 to 26 s each on one H200.", "single points in our DFT code, with searches for lower electronic states, by r²SCAN+rVV10 (48 atoms): 26 s on 16 vCPUs (AMD EPYC).", "r²SCAN+rVV10 relaxation of the solid metal in our DFT code (1 atoms): 13 s on 8 vCPUs (AMD EPYC)."]}